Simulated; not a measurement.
{"formula": "Ca8Pd3Au2", "space_group": "Cmmm", "property": "Mössbauer parameters", "of": {"nucleus": "197Au"}, "method": {"name": "r²SCAN", "program": "dft", "known_error": "Those of linear gold(I) were 11 to 38% too small, and those of square-planar gold(III) up to 1.9 mm/s off, most of all where the measured one is near zero."}, "notes": ["Spin–orbit coupling is left out, which can move the gradients at and beside Au. In our tests it moved some heavy elements' by next to nothing, and Bi's in Bi₂Se₃ by over half.", "The line was fitted to shifts from −1.47 to +2.45 mm/s, so one outside that range may be further off."], "values": {"sites": {"Au": {"isomer_shift_mm_per_s": null, "quadrupole_splitting_mm_per_s": -0.72, "Vzz_1e21_V_per_m2": -6.79, "asymmetry": 0.03, "Vzz_axis": "along b"}}}, "structure": {"cell": {"a": 10.007, "b": 14.228, "c": 5.018}, "sites": [["Ca", "4i", 0, 0.1218, 0], ["Ca", "4i", 0, 0.3785, 0], ["Ca", "8q", 0.2487, 0.3787, 0.5], ["Pd", "2c", 0.5, 0, 0.5], ["Pd", "4g", 0.2529, 0, 0], ["Au", "4j", 0, 0.2501, 0.5]], "relaxed_in": "r²SCAN", "starting_structure": "a calculated one from the Alexandria database"}, "ground_state": {"method": "r²SCAN", "program": "dft", "energy_above_hull_meV_per_atom": 51, "magnetic_order": "none"}, "notes_on_the_results": {"notes": ["The parameters are for atoms at rest. Velocities are for the γ ray of 77.3 keV. The splitting has the sign of eQVzz, for the ground level's tabulated quadrupole moment Q of +547 mb (Stone, IAEA, INDC(NDS)-0833, 2021).", "At Au the isomer shift comes out as +7.40 mm/s.", "By Löwdin's projections in the DFT code, Au's d orbitals hold 9.69 electrons, and dxy + dx²−y² − (dxz + dyz)/2 − dz² is +0.01, with z along the axis of Vzz. These counts move charge from anions to cations, so they compare only between sites with like neighbours, and to about 0.03 electron. A positive imbalance makes Vzz more positive, but uneven p orbitals, which aren't counted, often outweigh it.", "The isomer shift is against a source in Pt, from the density at the nucleus by a straight line that is fitted to the measured shifts of 12 sites. It misses those by nearly a fifth of their range, so the shift isn't given as a value."]}, "run_times": {"this_property": ["r²SCAN single point with electric field gradients (13 atoms, 540 k-points): 3.9 min on 4 vCPUs (Intel Xeon).", "r²SCAN single point with electric field gradients on a coarser k-mesh as a check (13 atoms, 250 k-points): 65 s on 4 vCPUs (Intel Xeon).", "r²SCAN single point (13 atoms, 250 k-points): 17 s on 16 vCPUs (AMD EPYC).", "Together these used 25 vCPU-minutes."]}}